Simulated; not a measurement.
{"formula": "Ba3ThSe7", "space_group": "Imm2", "property": "relaxed structure and ground state", "method": {"name": "HSEsol", "program": "dft", "in_general": "The crystal is relaxed with density functional theory in a plane-wave PAW code, using HSEsol, a hybrid of PBEsol with a quarter of exact exchange at short range, with spin. DFT starts from a learned potential's guess (PET-MAD or PET-OMat) where that lies near the starting structure, and from the starting structure too where the guess goes far. A few collinear magnetic orders are tried wherever a moment survives, and the relaxation keeps the starting symmetry unless such an order lowers it. All this is at 0 K, for perfectly ordered crystals, without zero-point energy, spin–orbit coupling, a Hubbard U or long-range dispersion forces. Here r²SCAN relaxes each crystal first and searches its magnetic orders. HSEsol then relaxes it again on a coarser k-mesh, and its energy is corrected to the usual mesh by the change that r²SCAN shows between the two. In HSE06, where we tested it, that leaves an error of about 2 meV per atom in an insulator, and up to 20 in a metal. Where both functionals give a crystal no moments and a gap of over 0.15 eV, and r²SCAN shows that the coarser mesh displaces its structure, that is corrected in the same way.", "caveats": ["HSEsol keeps HSE06's screening length, which HSE06's authors chose partly by its agreement with 13 solids' measured band gaps, and this crystal may have been among them."]}, "notes": ["Thorium has no stable isotope, so this crystal is radioactive."], "structure": {"cell": {"a": 5.774, "b": 12.394, "c": 9.473}, "sites": [["Ba", "2a", 0, 0, 0], ["Ba", "4d", 0, 0.2606, 0.2914], ["Th", "2b", 0, 0.5, 0.907], ["Se", "2a", 0, 0, 0.3476], ["Se", "4c", 0.2958, 0, 0.6984], ["Se", "4d", 0, 0.2665, 0.9484], ["Se", "4d", 0, 0.4051, 0.612]], "relaxed_in": "HSEsol", "starting_structure": "a calculated one from the Materials Project", "before_relaxation": {"space_group": "Imm2", "cell": {"a": 5.867, "b": 12.618, "c": 9.625}, "sites": [["Ba", "2a", 0, 0, 0], ["Ba", "4d", 0, 0.2606, 0.2925], ["Th", "2b", 0, 0.5, 0.9085], ["Se", "2a", 0, 0, 0.35], ["Se", "4c", 0.2969, 0, 0.6985], ["Se", "4d", 0, 0.268, 0.9487], ["Se", "4d", 0, 0.4057, 0.614]]}}, "values": {"volume_Å3_per_atom": 30.81, "density_g_per_cm3": 5.86, "formation_energy_eV_per_atom": -1.876, "band_gap_eV": 1.74, "least_direct_gap_eV": 1.76, "magnetic_order": "none"}, "notes_on_the_results": {"notes": ["Relaxed Ba₃ThSe₇: space group Imm2, 11 atoms in the primitive cell, 30.81 Å³ per atom, 5.86 g/cm³", "Neighbours: Ba1 has 9 Se (5 at 3.29, 2 at 3.33 and 2 at 3.34 Å). Ba2 has 9 Se at 3.25 to 3.93 Å. Th has 8 Se at 2.92 to 3.03 Å. Se1 has 2 Th at 2.94 Å (158° apart) and 3 Ba (2 at 3.27 and 1 at 3.29 Å). Se2 has 1 Se at 2.36 Å, 1 Th at 3.00 Å and 3 Ba (2 at 3.31 and 1 at 3.33 Å). Se3 has 1 Th at 2.92 Å and 4 Ba (1 at 3.25, 2 at 3.27 and 1 at 3.34 Å). Se4 has 1 Se at 2.35 Å, 1 Th at 3.03 Å and 5 Ba (2 at 3.29, 1 at 3.53 and 2 at 3.93 Å).", "Formation energy: −1.876 eV per atom, from bcc Ba (space group Im-3m), fcc Th (space group Fm-3m) and trigonal Se (space group P3_121).", "Magnetism: no moments.", "r²SCAN had relaxed the crystal to 32.15 Å³ per atom.", "Band gap (HSEsol): 1.74 eV, indirect, from a point near k = (0.51, 0, 0) to the zone-boundary point k = (0.5, 0.5, 0). At their nearest, the two edges' k-points lie 0.25 Å⁻¹ apart. The least direct gap is 1.76 eV, at a point near k = (0.51, 0, 0). On this structure r²SCAN's gap is 1.24 eV, and its least direct gap is 1.25 eV. Here k is in the reciprocal axes of the conventional cell."]}, "run_times": {"this_calculation": ["r²SCAN single point, 4 runs (11 atoms): from 8 s (24 k-points) to 26 s (192 k-points) on 4 vCPUs (AMD EPYC), summing to 70 s.", "r²SCAN relaxation (11 atoms, 32 k-points, 6 steps): 17 s on 4 vCPUs (AMD EPYC).", "HSEsol relaxation (11 atoms, 24 k-points, 5 steps): 4.3 min on 16 vCPUs (AMD EPYC).", "r²SCAN single point with band energies, 2 runs (11 atoms, 32 k-points): 16 s (bands at 28 k-points) and 45 s (bands at 55 k-points) on 4 vCPUs (AMD EPYC).", "HSEsol single point with band energies (11 atoms, 45 k-points, bands at 4 k-points): 1.7 min on 16 vCPUs (AMD EPYC).", "Together these used 1.8 vCPU-hours."]}}